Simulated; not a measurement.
{"formula": "AgScO2", "space_group": "R-3m", "property": "point defect", "of": {"defect": "O vacancy"}, "method": {"name": "HSE06 supercell at one k-point, with the atoms held where r²SCAN left them after a search in PBEsol, and corrected for its size", "program": "VASP 6.6.1, with our DFT code for the band gap and the permittivities, and pydefect 0.10.1 for the correction", "known_error": "Seven anion vacancies' levels were 0.5 eV from measured ones on average."}, "notes": ["Charges from +2 to 0 were calculated, in a supercell of 64 atoms whose images lie 9.7 Å apart. There, at one mean-value k-point, away from Γ, VASP relaxed six defect structures with PBEsol, and then, with r²SCAN, the best at each charge that the defect held. A relaxation stops, often at its first step in the second functional, once it is predicted to gain under 4 meV more in the first or 8 meV in the second, and that gain is counted. One that runs out of steps may have up to 50 meV left. The size correction (after Kumagai and Oba) uses a static permittivity of 8.4 to 14.1 by axis.", "The remaining notes are on the crystal's structure and ground state.", "r²SCAN puts Cu's and Ag's filled d levels too high, so such a compound's gap is typically 0.8 to 1.5 eV too narrow, and can close."], "caution": "Some of these results are doubtful; see the notes after them.", "values": {"host_band_gap_eV": 3.51, "stable_charges": [2, 1, 0], "further_charges_may_be_stable": true, "transition_levels": [{"charges": "+2/+1", "above_valence_band_eV": 1.02, "below_conduction_band_eV": 2.49}, {"charges": "+1/0", "above_valence_band_eV": 1.7, "below_conduction_band_eV": 1.81}]}, "structure": {"cell": {"a": 3.204, "c": 18.604}, "sites": [["Ag", "3a", 0, 0, 0], ["Sc", "3b", 0, 0, 0.5], ["O", "6c", 0, 0, 0.1116]], "relaxed_in": "r²SCAN", "starting_structure": "a calculated one from the Materials Project"}, "ground_state": {"method": "r²SCAN", "program": "our DFT code", "energy_above_hull_meV_per_atom": 0, "magnetic_order": "none"}, "notes_on_the_results": {"notes": ["VASP then ran HSE06 on three of the defect's structures and on the perfect cell, with the atoms held. Those are the states that were stable in r²SCAN or might become so, and the hybrid hasn't tested any other charge. The valence-band top is the perfect cell's highest level, moved by r²SCAN's step from its k-point to the true top, and the gap of 3.5 eV is HSE06's by our DFT code.", "As the Fermi level rises through the gap, the defect's charge goes from +2 to +1, then 0. (+2/+1) lies 1.02 eV above the valence-band top and 2.49 eV below the conduction-band bottom. (+1/0) lies 1.70 eV above the valence-band top and 1.81 eV below the conduction-band bottom. No negative state was found to be stable in the gap.", "Counting from the valence-band top, the study from r²SCAN's energies, in the same gap, has (+2/+1) at 1.05 eV; (+1/0) at 1.68 eV.", "At a charge of +2, its nearest Ag (at first 2.08 Å away) moves about 0.1 Å inwards, and its 3 nearest Sc (at first 2.11 Å away) move about 0.25 Å outwards. At a charge of +1, with one unpaired electron and 32% of the atoms' spin on one Ag, its nearest Ag (at first 2.08 Å away) moves about 0.25 Å inwards, and its 3 nearest Sc (at first 2.11 Å away) move about 0.15 Å outwards. At a charge of 0, its nearest Ag (at first 2.08 Å away) moves about 0.5 Å inwards, and its 3 nearest Sc (at first 2.11 Å away) move about 0.1 Å outwards.", "No run was made at a negative charge, since the search stops where PBEsol shows no level of the defect's own for more electrons, so such a state isn't ruled out.", "HSE06 often makes so wide a gap too narrow, by a few tenths of an eV or, in the widest, by over 2 eV, so levels may lie further from one edge or both than is given, and one just inside the true gap may be missed."]}, "run_times": {"this_property": ["Our DFT code, r²SCAN single point (4 atoms, 196 k-points): 5 s on 4 vCPUs (AMD EPYC).", "Our DFT code, HSE06 single point with band energies, 2 runs (4 atoms, 196 k-points): 13 s (bands at 1 k-point) and 21 s (bands at 2 k-points) on 16 vCPUs (AMD EPYC).", "Our DFT code, r²SCAN single point with band energies (4 atoms, 432 k-points, bands at 4 k-points): 6 s on 4 vCPUs (AMD EPYC).", "Our DFT code, r²SCAN DFPT Γ-point phonons, permittivity and Born charges with their ground state (4 atoms, 196 k-points, further k-points of its own for the field's response): 20 s on 4 vCPUs (AMD EPYC).", "pydefect, finite-size charge corrections, 8 runs: 2 to 5 s each on 4 vCPUs, summing to 25 s.", "Its runs, timed or not, include those on the perfect crystal, and the semilocal search for the defect's structures."]}}